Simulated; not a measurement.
{"formula": "TiPd8Sn2", "space_group": "C2/m", "property": "relaxed structure and formation energy", "method": {"name": "r²SCAN", "program": "dft", "known_error": "On alloys and other crystals with few anions or none in our tests, it missed measured formation enthalpies by 0.05 eV per atom and volumes by 1.5% on average. Its competing phases and elements may have used any of our builds. Put on one zero, their energies agreed within 0.13 meV per atom in nine of ten, but about one magnetic run in fifty ended in another state."}, "notes": ["A learned potential took the relaxation's first steps, and DFT finished it. No distortion of lower symmetry was looked for, except any that an order of spins or orbitals brings, so the crystal may be unstable against one.", "The values with spin–orbit coupling rest on a further run, with no atom moved. All the others leave it out.", "The hull is built from a list of measured and predicted phases of these elements, in the same method. Most of those were relaxed by a learned potential and then loosely by DFT, which in a few left the potential's cell as it was.", "In our tests the cohesive energies of 22 transition metals missed by 0.4 eV per atom on average, and a compound carries its elements' errors in proportion.", "The states at the Fermi level are averaged over about 0.1 eV.", "A label such as Pd1 counts that element's sites, in the structure's order.", "The formation energy is relative to ω-Ti (lower in r²SCAN than its usual form), fcc Pd (ferromagnetic in r²SCAN, unlike the real metal; the moments lower that metal by about 10 meV per Pd atom) and grey Sn.", "Our list of phases has no other structure of this formula, so none was compared.", "r²SCAN puts grey tin, the reference for Sn, about 0.1 eV per atom too far below white tin, the metal (against the real difference in Mehl et al., arXiv:2010.07168). So a metal's formation energy can be about 0.1 eV too high for each Sn atom, as our fit to measured intermetallics also finds, with a wide scatter. That changes its energy above the hull only where elemental Sn is a competing phase."], "values": {"formation_energy_eV_per_atom": -0.497, "energy_above_hull_meV_per_atom": 70, "cohesive_energy_eV_per_atom": 4.5, "band_gap_eV": 0.0, "states_at_fermi_level_per_eV_per_atom": 0.46, "unenhanced_sommerfeld_coefficient_mJ_per_K2_per_mol_of_atoms": 1.09, "density_g_per_cm3": 10.75, "volume_Å3_per_atom": 15.97, "magnetic_order": "none", "formation_energy_with_spin_orbit_eV_per_atom": -0.492, "band_gap_with_spin_orbit_eV": 0.0, "states_at_fermi_level_with_spin_orbit_per_eV_per_atom": 0.46, "dimensions_of_bonding": 3, "is_polar": false, "nearest_neighbours_Å": {"Pd–Sn": 2.64, "Ti–Pd": 2.67, "Pd–Pd": 2.73}, "neighbours": {"Ti": "12 Pd at 2.67 to 2.89 Å [cuboctahedron]", "Pd1": "3 Sn (2 at 2.68 and 1 at 3.11 Å), 1 Ti at 2.69 Å and 8 Pd at 2.73 to 3.13 Å", "Pd2": "3 Sn (1 at 2.64 and 2 at 2.79 Å), 1 Ti at 2.67 Å and 8 Pd at 2.79 to 2.94 Å [cuboctahedron]", "Pd3": "7 Pd at 2.73 to 2.94 Å, 3 Sn (1 at 2.78 and 2 at 2.83 Å) and 2 Ti at 2.89 Å [cuboctahedron]", "Pd4": "1 Sn at 2.69 Å, 9 Pd at 2.73 to 3.13 Å and 2 Ti at 2.79 Å", "Sn": "10 Pd at 2.64 to 3.11 Å"}, "shortest_distances_of_other_pairs_Å": {"Sn–Sn": 3.43, "Ti–Sn": 3.96}, "lowest_mixture_of_other_formulas": [{"formula": "Ti2Pd9Sn", "space_group": "P4/mmm", "share_of_atoms": 0.364, "formation_energy_eV_per_atom": -0.608, "structure_is_from": "Alexandria"}, {"formula": "TiPd9Sn2", "space_group": "P4/mmm", "share_of_atoms": 0.364, "formation_energy_eV_per_atom": -0.555, "structure_is_from": "Alexandria"}, {"formula": "Pd2Sn", "space_group": "Pnma", "share_of_atoms": 0.273, "formation_energy_eV_per_atom": -0.528, "structure_is_from": "the Materials Project"}], "energy_above_that_mixture_meV_per_atom": 70}, "structure": {"cell": {"a": 14.23, "b": 4.098, "c": 6.433, "beta": 110.59}, "sites": [["Ti", "2a", 0, 0, 0], ["Pd", "4i", 0.0952, 0, 0.443], ["Pd", "4i", 0.1719, 0, 0.9196], ["Pd", "4i", 0.3532, 0, 0.7996], ["Pd", "4i", 0.4657, 0, 0.2585], ["Sn", "4i", 0.2924, 0, 0.3382]], "relaxed_in": "r²SCAN", "before_relaxation": {"source": "a calculated one from the Alexandria database", "space_group": "C2/m", "cell": {"a": 14.402, "b": 4.115, "c": 6.466, "beta": 109.87}, "sites": [["Ti", "2a", 0, 0, 0], ["Pd", "4i", 0.094, 0, 0.4444], ["Pd", "4i", 0.1726, 0, 0.9201], ["Pd", "4i", 0.3553, 0, 0.8029], ["Pd", "4i", 0.4646, 0, 0.26], ["Sn", "4i", 0.2908, 0, 0.3392]]}}, "notes_on_the_results": {"notes": ["No lower state came from starting with parallel or opposed spins."]}, "run_times": {"relaxation_and_ground_state": ["The learned potential PET-MAD, first guess at the structure, which DFT may not use (11 atoms): 10 s on 4 vCPUs (Intel Xeon).", "r²SCAN single point, 5 runs (11 atoms): from 14 s (200 k-points, light settings) to 34 s (60 k-points, spin-polarised) on 4 vCPUs (Intel Xeon), summing to 1.9 min.", "r²SCAN single point, 8 runs: from 18 s (11 atoms, 200 k-points, spin-polarised, light settings) to 45 s (22 atoms, 120 k-points, spin-polarised, light settings) on 16 vCPUs (Intel Xeon), summing to 3.9 min.", "r²SCAN relaxation (11 atoms, 243 k-points, 7 steps): 25 s on 16 vCPUs (Intel Xeon).", "r²SCAN single point with band energies (11 atoms, 270 k-points, bands at 366 k-points): 25 s on 16 vCPUs (Intel Xeon).", "r²SCAN single point with density of states (11 atoms, 135 k-points, 1,080-point k-mesh for the density of states): 11 s on 16 vCPUs (Intel Xeon).", "r²SCAN+SOC single point with density of states (11 atoms, 135 k-points, 1,080-point k-mesh for the density of states): 71 s on 16 vCPUs (Intel Xeon).", "Together these used 1.8 vCPU-hours."]}}